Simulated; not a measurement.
{"series": "H going under RuAl(100)", "what_changes": "the coverage", "about": "These values are gathered from the members' own records, and the series may have further members that aren't given here. A pair of members is compared in the methods that have both. The methods disagree on it if two put it in opposite orders, each by more than any stated margin, and it's otherwise too close to tell if one is within that margin. Signs are counted likewise. A percentage is null where the mean size is within the margin. Agreement between methods doesn't show that they're right.", "quantities": [{"quantity": "the shallow state's energy over that on the face, in eV", "methods_and_checks": ["Plane-wave PAW DFT in VASP 6.6.1, with its usual datasets at 450 eV. rev-vdW-DF2 made the structures, from the proposals of the learned potential PET-MAD. RPBE, BEEF-vdW and r²SCAN+rVV10 are single points on those, with all lengths scaled to each one's own lattice. The face is an ideal one, in a small cell with no other defect, and energies are electronic unless they say otherwise. The shallow zone is the first 2 to 3 Å under the face, and the deep one the next as many. The values are for one atom going under, while any others stay on the face. Our check against measurements, mostly quoted ones, had only lone atoms in pure metals, with no halogen and only two on a lattice site. It added the interstitials' zero-point energies. For the deepest H's energy against the enthalpy of solution in the bulk, in 14 cases (H), rev-vdW-DF2 was off by a mean 0.11 eV (24% of their mean size), and by 21% in the changes between them, which met our mark. The first figure is 42% in RPBE, 52% in BEEF-vdW and 23% in r²SCAN+rVV10. For the face's state against the deepest, beside the enthalpy of segregation, in 15 cases (C, S, Si and H), rev-vdW-DF2 was off by a mean 0.29 eV (23% of their mean size), and by 56% in the changes between them, which missed our mark. The first figure is 25% in RPBE, 25% in BEEF-vdW and 30% in r²SCAN+rVV10. Those on a lattice site were off by 0.70 eV (50%) and 0.75 eV (79%), against measurements that we had marked beforehand as weak. For the barriers against measured ones, most of which are of diffusion in the bulk and were set beside the inner hop's, in 15 cases (C, H, N and O), rev-vdW-DF2 was off by a mean 0.24 eV (18% of their mean size), and by 34% in the changes between them, which missed our mark. The first figure is 17% in RPBE, 19% in BEEF-vdW and 19% in r²SCAN+rVV10."], "members": [{"member": "1.4 on each nm²", "note": "The shallow state has an imaginary mode, of 165i cm⁻¹, so a lower structure may lie near.", "rev-vdW-DF2": 0.72, "RPBE": 0.73, "BEEF-vdW": 0.9, "r²SCAN+rVV10": 0.65}, {"member": "9.8 on each nm²", "rev-vdW-DF2": 0.8, "RPBE": 0.82, "BEEF-vdW": 0.85, "r²SCAN+rVV10": 0.87}], "agreement": {"margin": 0.05, "all methods": {"on_each_member's_sign": {"agree": 2, "disagree": 0}, "on_each_pair's_order": {"agree": 0, "disagree": 0, "too_close_to_tell": 1}}, "RPBE against rev-vdW-DF2": {"on_each_member's_sign": {"agree": 2, "disagree": 0}, "on_each_pair's_order": {"agree": 1, "disagree": 0}, "mean_difference": 0.015, "mean_absolute_difference_as_percent_of_the_mean_size": 2.0, "mean_absolute_difference_in_changes_between_members_as_percent_of_their_mean_size": 12.5}, "BEEF-vdW against rev-vdW-DF2": {"on_each_member's_sign": {"agree": 2, "disagree": 0}, "on_each_pair's_order": {"agree": 0, "disagree": 0, "too_close_to_tell": 1}, "mean_difference": 0.115, "mean_absolute_difference_as_percent_of_the_mean_size": 15.1, "mean_absolute_difference_in_changes_between_members_as_percent_of_their_mean_size": 162.5}, "r²SCAN+rVV10 against rev-vdW-DF2": {"on_each_member's_sign": {"agree": 2, "disagree": 0}, "on_each_pair's_order": {"agree": 1, "disagree": 0}, "mean_difference": 0.0, "mean_absolute_difference_as_percent_of_the_mean_size": 9.2, "mean_absolute_difference_in_changes_between_members_as_percent_of_their_mean_size": 175.0}}}, {"quantity": "the deep state's energy over that on the face, in eV", "methods_and_checks": ["Plane-wave PAW DFT in VASP 6.6.1, with its usual datasets at 450 eV. rev-vdW-DF2 made the structures, from the proposals of the learned potential PET-MAD. RPBE, BEEF-vdW and r²SCAN+rVV10 are single points on those, with all lengths scaled to each one's own lattice. The face is an ideal one, in a small cell with no other defect, and energies are electronic unless they say otherwise. The shallow zone is the first 2 to 3 Å under the face, and the deep one the next as many. The values are for one atom going under, while any others stay on the face. Our check against measurements, mostly quoted ones, had only lone atoms in pure metals, with no halogen and only two on a lattice site. It added the interstitials' zero-point energies. For the deepest H's energy against the enthalpy of solution in the bulk, in 14 cases (H), rev-vdW-DF2 was off by a mean 0.11 eV (24% of their mean size), and by 21% in the changes between them, which met our mark. The first figure is 42% in RPBE, 52% in BEEF-vdW and 23% in r²SCAN+rVV10. For the face's state against the deepest, beside the enthalpy of segregation, in 15 cases (C, S, Si and H), rev-vdW-DF2 was off by a mean 0.29 eV (23% of their mean size), and by 56% in the changes between them, which missed our mark. The first figure is 25% in RPBE, 25% in BEEF-vdW and 30% in r²SCAN+rVV10. Those on a lattice site were off by 0.70 eV (50%) and 0.75 eV (79%), against measurements that we had marked beforehand as weak. For the barriers against measured ones, most of which are of diffusion in the bulk and were set beside the inner hop's, in 15 cases (C, H, N and O), rev-vdW-DF2 was off by a mean 0.24 eV (18% of their mean size), and by 34% in the changes between them, which missed our mark. The first figure is 17% in RPBE, 19% in BEEF-vdW and 19% in r²SCAN+rVV10."], "members": [{"member": "1.4 on each nm²", "note": "The shallow state has an imaginary mode, of 165i cm⁻¹, so a lower structure may lie near.", "rev-vdW-DF2": 0.67, "RPBE": 0.68, "BEEF-vdW": 0.83, "r²SCAN+rVV10": 0.57}, {"member": "9.8 on each nm²", "rev-vdW-DF2": 0.71, "RPBE": 0.73, "BEEF-vdW": 0.76, "r²SCAN+rVV10": 0.77}], "agreement": {"margin": 0.05, "all methods": {"on_each_member's_sign": {"agree": 2, "disagree": 0}, "on_each_pair's_order": {"agree": 0, "disagree": 1}}, "RPBE against rev-vdW-DF2": {"on_each_member's_sign": {"agree": 2, "disagree": 0}, "on_each_pair's_order": {"agree": 0, "disagree": 0, "too_close_to_tell": 1}, "mean_difference": 0.015, "mean_absolute_difference_as_percent_of_the_mean_size": 2.2, "mean_absolute_difference_in_changes_between_members_as_percent_of_their_mean_size": null}, "BEEF-vdW against rev-vdW-DF2": {"on_each_member's_sign": {"agree": 2, "disagree": 0}, "on_each_pair's_order": {"agree": 0, "disagree": 0, "too_close_to_tell": 1}, "mean_difference": 0.105, "mean_absolute_difference_as_percent_of_the_mean_size": 15.2, "mean_absolute_difference_in_changes_between_members_as_percent_of_their_mean_size": null}, "r²SCAN+rVV10 against rev-vdW-DF2": {"on_each_member's_sign": {"agree": 2, "disagree": 0}, "on_each_pair's_order": {"agree": 0, "disagree": 0, "too_close_to_tell": 1}, "mean_difference": -0.02, "mean_absolute_difference_as_percent_of_the_mean_size": 11.6, "mean_absolute_difference_in_changes_between_members_as_percent_of_their_mean_size": null}}}, {"quantity": "the barrier from the face to the shallow state, in eV", "methods_and_checks": ["Plane-wave PAW DFT in VASP 6.6.1, with its usual datasets at 450 eV. rev-vdW-DF2 made the structures, from the proposals of the learned potential PET-MAD. RPBE, BEEF-vdW and r²SCAN+rVV10 are single points on those, with all lengths scaled to each one's own lattice. The face is an ideal one, in a small cell with no other defect, and energies are electronic unless they say otherwise. The shallow zone is the first 2 to 3 Å under the face, and the deep one the next as many. The values are for one atom going under, while any others stay on the face. Our check against measurements, mostly quoted ones, had only lone atoms in pure metals, with no halogen and only two on a lattice site. It added the interstitials' zero-point energies. For the deepest H's energy against the enthalpy of solution in the bulk, in 14 cases (H), rev-vdW-DF2 was off by a mean 0.11 eV (24% of their mean size), and by 21% in the changes between them, which met our mark. The first figure is 42% in RPBE, 52% in BEEF-vdW and 23% in r²SCAN+rVV10. For the face's state against the deepest, beside the enthalpy of segregation, in 15 cases (C, S, Si and H), rev-vdW-DF2 was off by a mean 0.29 eV (23% of their mean size), and by 56% in the changes between them, which missed our mark. The first figure is 25% in RPBE, 25% in BEEF-vdW and 30% in r²SCAN+rVV10. Those on a lattice site were off by 0.70 eV (50%) and 0.75 eV (79%), against measurements that we had marked beforehand as weak. For the barriers against measured ones, most of which are of diffusion in the bulk and were set beside the inner hop's, in 15 cases (C, H, N and O), rev-vdW-DF2 was off by a mean 0.24 eV (18% of their mean size), and by 34% in the changes between them, which missed our mark. The first figure is 17% in RPBE, 19% in BEEF-vdW and 19% in r²SCAN+rVV10."], "members": [{"member": "1.4 on each nm²", "note": "The shallow state has an imaginary mode, of 165i cm⁻¹, so a lower structure may lie near.", "rev-vdW-DF2": 1.27, "RPBE": 1.26, "BEEF-vdW": 1.44, "r²SCAN+rVV10": 1.22}, {"member": "9.8 on each nm²", "rev-vdW-DF2": 1.0, "RPBE": 1.0, "BEEF-vdW": 1.03, "r²SCAN+rVV10": 1.09}], "agreement": {"margin": 0.05, "all methods": {"on_each_member's_sign": {"agree": 2, "disagree": 0}, "on_each_pair's_order": {"agree": 1, "disagree": 0}}, "RPBE against rev-vdW-DF2": {"on_each_member's_sign": {"agree": 2, "disagree": 0}, "on_each_pair's_order": {"agree": 1, "disagree": 0}, "mean_difference": -0.005, "mean_absolute_difference_as_percent_of_the_mean_size": 0.4, "mean_absolute_difference_in_changes_between_members_as_percent_of_their_mean_size": 3.7}, "BEEF-vdW against rev-vdW-DF2": {"on_each_member's_sign": {"agree": 2, "disagree": 0}, "on_each_pair's_order": {"agree": 1, "disagree": 0}, "mean_difference": 0.1, "mean_absolute_difference_as_percent_of_the_mean_size": 8.8, "mean_absolute_difference_in_changes_between_members_as_percent_of_their_mean_size": 51.9}, "r²SCAN+rVV10 against rev-vdW-DF2": {"on_each_member's_sign": {"agree": 2, "disagree": 0}, "on_each_pair's_order": {"agree": 1, "disagree": 0}, "mean_difference": 0.02, "mean_absolute_difference_as_percent_of_the_mean_size": 6.2, "mean_absolute_difference_in_changes_between_members_as_percent_of_their_mean_size": 51.9}}}]}